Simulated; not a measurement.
{"formula": "GdCd4O(BO3)3", "space_group": "Cm", "property": "magnetic order and moments", "units": {"net spin moment": "μB per formula unit", "spin moment of Gd": "μB"}, "notes": ["An atom's calculated moment is the spin within a sphere whose radius is about 0.4 of its shortest bond. That isn't what is measured: in an ionic crystal it leaves out part of the ion's spin, a tenth in one test. So no difference from a measured moment is worked out.", "The measured volume is a single paper's, mostly at room temperature, and other papers' can differ from it by 1 or 2%.", "A ground state's magnetic order is among collinear orders.", "A ground state's net spin moment is of the spins alone.", "A ground state's spin moment of Gd is of the spin within an atomic sphere.", "A hybrid's magnetic order is among a few collinear orders from r²SCAN's search.", "The starting structure is a measured one from the Crystallography Open Database, with 18 atoms in the primitive cell.", "Each ground state has the lowest of a few collinear magnetic orders, which needn't be the real crystal's.", "A method without structure_from relaxed the crystal itself. Its time sums all of its runs on this crystal, with any search of magnetic orders. A method with structure_from starts from that ground state, whose runs its time leaves out, and so does one with relaxed_again_from, which then relaxes the crystal by its own method. Runs on elements and free atoms, which many crystals share, are mostly left out too. Machines differ, so like runs' times can differ severalfold. K-points are counted before symmetry."], "calculated": {"the local density approximation": [{"method": "LDA", "program": "our DFT code", "qualified_as": {"net spin moment": "in its own antiferromagnetic order"}, "values": {"magnetic order": "antiferromagnetic", "net spin moment": 0.0, "spin moment of Gd": 6.75}, "volume_above_measured_percent": -4.7, "vCPU_hours": 1.8, "longest_run": "Our DFT code, LDA single point with band energies (36 atoms, 96 k-points, bands at 104 k-points, spin-polarised): 2.4 min on 16 vCPUs (Intel Xeon)"}], "GGAs": [{"method": "AM05", "program": "VASP 6.6.1", "qualified_as": {"magnetic order": "undecided"}, "values": {"magnetic order": "ferromagnetic", "net spin moment": 7.0, "spin moment of Gd": 6.77}, "volume_above_measured_percent": -0.5}, {"method": "BLYP", "program": "our DFT code", "qualified_as": {"net spin moment": "in its own antiferromagnetic order"}, "values": {"magnetic order": "antiferromagnetic", "net spin moment": 0.0, "spin moment of Gd": 6.78}, "volume_above_measured_percent": 7.4, "vCPU_hours": 2.2, "longest_run": "Our DFT code, BLYP single point with band energies (36 atoms, 96 k-points, bands at 106 k-points, spin-polarised): 1.8 min on 16 vCPUs (AMD EPYC)"}, {"method": "PBE", "program": "VASP 6.6.1", "qualified_as": {"magnetic order": "undecided"}, "values": {"magnetic order": "ferromagnetic", "net spin moment": 7.0, "spin moment of Gd": 6.78}, "volume_above_measured_percent": 3.3}, {"method": "PBE", "program": "our DFT code", "qualified_as": {"net spin moment": "in its own antiferromagnetic order"}, "values": {"magnetic order": "antiferromagnetic", "net spin moment": 0.0, "spin moment of Gd": 6.78}, "volume_above_measured_percent": 3.4, "vCPU_hours": 1.7, "longest_run": "Our DFT code, PBE single point with band energies (36 atoms, 96 k-points, bands at 106 k-points, spin-polarised): 2.3 min on 16 vCPUs (AMD EPYC)"}, {"method": "PBEsol", "program": "our DFT code", "qualified_as": {"net spin moment": "in its own antiferromagnetic order"}, "values": {"magnetic order": "antiferromagnetic", "net spin moment": 0.0, "spin moment of Gd": 6.77}, "volume_above_measured_percent": -1.2, "vCPU_hours": 2.2, "longest_run": "Our DFT code, PBEsol single point with band energies (36 atoms, 96 k-points, bands at 116 k-points, spin-polarised): 2.4 min on 16 vCPUs (AMD EPYC)"}, {"method": "PBEsol", "program": "VASP 6.6.1", "qualified_as": {"magnetic order": "undecided"}, "values": {"magnetic order": "ferromagnetic", "net spin moment": 7.0, "spin moment of Gd": 6.77}, "volume_above_measured_percent": -1.2}, {"method": "revPBE", "program": "our DFT code", "qualified_as": {"net spin moment": "in its own antiferromagnetic order"}, "values": {"magnetic order": "antiferromagnetic", "net spin moment": 0.0, "spin moment of Gd": 6.79}, "volume_above_measured_percent": 6.4, "vCPU_hours": 2.2, "longest_run": "Our DFT code, revPBE single point with band energies (36 atoms, 96 k-points, bands at 106 k-points, spin-polarised): 3.6 min on 16 vCPUs (Intel Xeon)"}, {"method": "RPBE", "program": "our DFT code", "qualified_as": {"net spin moment": "in its own antiferromagnetic order"}, "values": {"magnetic order": "antiferromagnetic", "net spin moment": 0.0, "spin moment of Gd": 6.79}, "volume_above_measured_percent": 7.7, "vCPU_hours": 2.5, "longest_run": "Our DFT code, RPBE single point with band energies (36 atoms, 96 k-points, bands at 44 k-points, spin-polarised): 2.7 min on 16 vCPUs (AMD EPYC)"}], "GGAs with dispersion forces": [{"method": "BEEF-vdW", "program": "VASP 6.6.1", "qualified_as": {"magnetic order": "undecided"}, "values": {"magnetic order": "ferromagnetic", "net spin moment": 7.0, "spin moment of Gd": 6.81}, "volume_above_measured_percent": 4.7}, {"method": "optB86b-vdW", "program": "VASP 6.6.1", "qualified_as": {"magnetic order": "undecided"}, "values": {"magnetic order": "ferromagnetic", "net spin moment": 7.0, "spin moment of Gd": 6.78}, "volume_above_measured_percent": 0.4}, {"method": "optB88-vdW", "program": "VASP 6.6.1", "qualified_as": {"magnetic order": "undecided"}, "values": {"magnetic order": "ferromagnetic", "net spin moment": 7.0, "spin moment of Gd": 6.78}, "volume_above_measured_percent": 1.4}, {"method": "PBE+D3", "program": "our DFT code", "qualified_as": {"net spin moment": "in its own antiferromagnetic order"}, "values": {"magnetic order": "antiferromagnetic", "net spin moment": 0.0, "spin moment of Gd": 6.78}, "volume_above_measured_percent": 1.0, "vCPU_hours": 1.5, "longest_run": "Our DFT code, PBE+D3 single point with band energies (36 atoms, 96 k-points, bands at 116 k-points, spin-polarised): 2.3 min on 16 vCPUs (AMD EPYC)"}, {"method": "rev-vdW-DF2", "program": "VASP 6.6.1", "qualified_as": {"magnetic order": "undecided"}, "values": {"magnetic order": "ferromagnetic", "net spin moment": 7.0, "spin moment of Gd": 6.78}, "volume_above_measured_percent": 0.7}, {"method": "revPBE+D3", "program": "our DFT code", "qualified_as": {"net spin moment": "in its own antiferromagnetic order"}, "values": {"magnetic order": "antiferromagnetic", "net spin moment": 0.0, "spin moment of Gd": 6.78}, "volume_above_measured_percent": 1.4, "vCPU_hours": 1.7, "longest_run": "Our DFT code, revPBE+D3 single point with band energies (36 atoms, 96 k-points, bands at 116 k-points, spin-polarised): 2.4 min on 16 vCPUs (AMD EPYC)"}, {"method": "rVV10", "program": "VASP 6.6.1", "qualified_as": {"magnetic order": "undecided"}, "values": {"magnetic order": "ferromagnetic", "net spin moment": 7.0, "spin moment of Gd": 6.78}, "volume_above_measured_percent": 3.3}, {"method": "vdW-DF-cx", "program": "VASP 6.6.1", "qualified_as": {"magnetic order": "undecided"}, "values": {"magnetic order": "ferromagnetic", "net spin moment": 7.0, "spin moment of Gd": 6.78}, "volume_above_measured_percent": -0.6}, {"method": "vdW-DF2", "program": "VASP 6.6.1", "qualified_as": {"magnetic order": "undecided"}, "values": {"magnetic order": "ferromagnetic", "net spin moment": 7.0, "spin moment of Gd": 6.79}, "volume_above_measured_percent": 8.1}, {"method": "vdW-DF3-opt2", "program": "VASP 6.6.1", "qualified_as": {"magnetic order": "undecided"}, "values": {"magnetic order": "ferromagnetic", "net spin moment": 7.0, "spin moment of Gd": 6.78}, "volume_above_measured_percent": 0.2}], "meta-GGAs": [{"method": "LAK", "program": "VASP 6.6.1", "qualified_as": {"magnetic order": "undecided"}, "caution": "Some of these results are doubtful; see the notes after them.", "values": {"magnetic order": "ferromagnetic", "net spin moment": 7.0, "spin moment of Gd": 6.9}, "volume_above_measured_percent": 3.0, "notes_on_the_results": {"notes": ["The rougher runs and the final ones disagree by far more than their k-points explain, so they probably reached different fillings of the orbitals. So the differences from parallel spins in the list aren't couplings of the spins and aren't counted as such, and the order is in doubt."]}}, {"method": "r²SCAN", "program": "our DFT code", "qualified_as": {"net spin moment": "in its own antiferromagnetic order"}, "values": {"magnetic order": "antiferromagnetic", "net spin moment": 0.0, "spin moment of Gd": 6.84}, "volume_above_measured_percent": -0.1, "vCPU_hours": 1.8, "longest_run": "Our DFT code, r²SCAN single point with band energies (36 atoms, 96 k-points, bands at 80 k-points, spin-polarised): 65 s on 16 vCPUs (AMD EPYC)"}, {"method": "r²SCAN", "program": "VASP 6.6.1", "qualified_as": {"magnetic order": "undecided"}, "values": {"magnetic order": "ferromagnetic", "net spin moment": 7.0, "spin moment of Gd": 6.84}, "volume_above_measured_percent": -0.2}, {"method": "r²SCAN", "program": "ABINIT 10.8.3", "qualified_as": {"magnetic order": "undecided"}, "values": {"magnetic order": "ferromagnetic", "net spin moment": 7.0, "spin moment of Gd": 6.66}, "volume_above_measured_percent": 0.3}, {"method": "r²SCAN+D3", "program": "our DFT code", "qualified_as": {"net spin moment": "in its own antiferromagnetic order"}, "values": {"magnetic order": "antiferromagnetic", "net spin moment": 0.0, "spin moment of Gd": 6.84}, "volume_above_measured_percent": -1.1, "vCPU_hours": 1.8, "longest_run": "Our DFT code, r²SCAN+D3 single point with band energies (36 atoms, 96 k-points, bands at 80 k-points, spin-polarised): 82 s on 16 vCPUs (AMD EPYC)"}, {"method": "r²SCAN+D4", "program": "our DFT code", "qualified_as": {"net spin moment": "in its own antiferromagnetic order"}, "values": {"magnetic order": "antiferromagnetic", "net spin moment": 0.0, "spin moment of Gd": 6.84}, "volume_above_measured_percent": -1.0, "vCPU_hours": 1.9, "longest_run": "Our DFT code, r²SCAN+D4 single point with band energies (36 atoms, 96 k-points, bands at 80 k-points, spin-polarised): 84 s on 16 vCPUs (AMD EPYC)"}, {"method": "r²SCAN+rVV10", "program": "our DFT code", "qualified_as": {"net spin moment": "in its own antiferromagnetic order"}, "values": {"magnetic order": "antiferromagnetic", "net spin moment": 0.0, "spin moment of Gd": 6.84}, "volume_above_measured_percent": -1.3, "vCPU_hours": 2.9, "longest_run": "Our DFT code, r²SCAN+rVV10 single point with band energies (36 atoms, 96 k-points, bands at 80 k-points, spin-polarised): 4.4 min on 16 vCPUs (Intel Xeon)"}], "hybrid functionals": [{"method": "B3LYP", "program": "our DFT code", "qualified_as": {"net spin moment": "in its own antiferromagnetic order"}, "values": {"magnetic order": "antiferromagnetic", "net spin moment": 0.0, "spin moment of Gd": 6.85}, "volume_above_measured_percent": 3.5, "vCPU_hours": 6.9, "longest_run": "Our DFT code, B3LYP single point (36 atoms, 12 k-points, spin-polarised): 5.9 min on 16 vCPUs (AMD EPYC)"}, {"method": "HSE06", "program": "our DFT code", "qualified_as": {"net spin moment": "in its own antiferromagnetic order"}, "values": {"magnetic order": "antiferromagnetic", "net spin moment": 0.0, "spin moment of Gd": 6.86}, "volume_above_measured_percent": 0.4, "vCPU_hours": 7.9, "longest_run": "Our DFT code, HSE06 single point (36 atoms, 12 k-points, spin-polarised): 5.0 min on 16 vCPUs (Intel Xeon)"}, {"method": "HSE06+D3", "program": "our DFT code", "qualified_as": {"net spin moment": "in its own antiferromagnetic order"}, "values": {"magnetic order": "antiferromagnetic", "net spin moment": 0.0, "spin moment of Gd": 6.85}, "volume_above_measured_percent": -2.1, "vCPU_hours": 6.9, "longest_run": "Our DFT code, HSE06+D3 single point (36 atoms, 12 k-points, spin-polarised): 5.2 min on 16 vCPUs (Intel Xeon)"}, {"method": "HSEsol", "program": "our DFT code", "qualified_as": {"net spin moment": "in its own antiferromagnetic order"}, "values": {"magnetic order": "antiferromagnetic", "net spin moment": 0.0, "spin moment of Gd": 6.84}, "volume_above_measured_percent": -2.7, "vCPU_hours": 22, "longest_run": "Our DFT code, HSEsol relaxation (36 atoms, 12 k-points, spin-polarised, 7 steps): 28 min on 16 vCPUs (Intel Xeon)"}, {"method": "PBE0", "program": "our DFT code", "qualified_as": {"net spin moment": "in its own antiferromagnetic order"}, "values": {"magnetic order": "antiferromagnetic", "net spin moment": 0.0, "spin moment of Gd": 6.86}, "volume_above_measured_percent": 0.3, "vCPU_hours": 7.7, "longest_run": "Our DFT code, PBE0 relaxation (36 atoms, 12 k-points, spin-polarised, 6 steps): 5.5 min on 16 vCPUs (Intel Xeon)"}, {"method": "r²SCAN0", "program": "our DFT code", "qualified_as": {"net spin moment": "in its own antiferromagnetic order"}, "values": {"magnetic order": "antiferromagnetic", "net spin moment": 0.0, "spin moment of Gd": 6.88}, "volume_above_measured_percent": -1.6, "vCPU_hours": 5.7, "longest_run": "Our DFT code, r²SCAN0 single point (36 atoms, 12 k-points, spin-polarised): 4.0 min on 16 vCPUs (AMD EPYC)"}, {"method": "r²SCANh", "program": "our DFT code", "qualified_as": {"net spin moment": "in its own antiferromagnetic order"}, "values": {"magnetic order": "antiferromagnetic", "net spin moment": 0.0, "spin moment of Gd": 6.86}, "volume_above_measured_percent": -0.8, "vCPU_hours": 6.9, "longest_run": "Our DFT code, r²SCANh single point (36 atoms, 12 k-points, spin-polarised): 4.0 min on 16 vCPUs (AMD EPYC)"}]}, "without_a_value": [{"methods": ["SCAN in VASP"], "why": "Our set-up doesn't run it."}, {"methods": ["revTPSS in VASP"], "why": "Our set-up doesn't run it."}, {"methods": ["MS2 in VASP"], "why": "Our set-up doesn't run it."}, {"methods": ["r²SCAN-L in VASP"], "why": "Our set-up doesn't run it."}, {"methods": ["OFR2 in VASP"], "why": "Our set-up doesn't run it."}, {"methods": ["linear response for U and V", "linear response for U and V in r²SCAN"], "why": "Our set-up doesn't run it: Linear response is set up here to give a U to the d shells of Sc to Cu, Y to Ag and Hf to Au, and this crystal has none of those."}]}